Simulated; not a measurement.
{"formula": "Cs2CuPdO4", "space_group": "Amm2", "property": "relaxed structure and formation energy", "method": {"name": "r²SCAN+U (U = 3 eV on Cu)", "program": "dft", "known_error": "On oxides, oxysalts and halides of mono- and divalent Cu in our tests, each left out of the fit of its elements' energies, it missed measured formation enthalpies by 0.02 eV per atom on average. Its competing phases and elements may have used any of our builds. Put on one zero, their energies agreed within 0.13 meV per atom in nine of ten, but about one magnetic run in fifty ended in another state."}, "notes": ["A learned potential took the relaxation's first steps, and DFT finished it. No distortion of lower symmetry was looked for, except any that an order of spins or orbitals brings, so the crystal may be unstable against one.", "The hull is built from a list of measured and predicted phases of these elements, in the same method. Most of those were relaxed by a learned potential and then loosely by DFT, which in a few left the potential's cell as it was.", "The energies of the metals with a U, and of O₂, F₂ and Cl₂, each have a shift that is fitted to measured formation enthalpies.", "The states at the Fermi level are averaged over about 0.1 eV.", "A label such as Cs1 counts that element's sites, in the structure's order.", "The formation energy is relative to bcc Cs, Cu's fitted energy, fcc Pd (ferromagnetic in r²SCAN, unlike the real metal; the moments lower that metal by about 10 meV per Pd atom) and O₂'s fitted energy.", "Our list of phases has no other structure of this formula, so none was compared.", "r²SCAN+U can choose the wrong magnetic order, or give one to a crystal that really has none."], "caution": "Some of these results are doubtful; see the notes after them.", "values": {"formation_energy_eV_per_atom": -1.033, "energy_above_hull_meV_per_atom": 61, "band_gap_eV": 0.0, "states_at_fermi_level_per_eV_per_atom": 0.67, "unenhanced_sommerfeld_coefficient_mJ_per_K2_per_mol_of_atoms": 1.58, "density_g_per_cm3": 4.5, "volume_Å3_per_atom": 23.03, "magnetic_order": "ferromagnetic", "kind_of_order_is_decided_in_this_method": false, "net_moment_μB_per_formula_unit": 1.0, "dimensions_of_bonding": 3, "is_polar": true, "nearest_neighbours_Å": {"Cu–O": 1.82, "Pd–O": 1.97, "Cs–O": 2.96}, "neighbours": {"Cs1": "6 O (2 at 2.96 and 4 at 3.10 Å)", "Cs2": "6 O (2 at 2.98 and 4 at 3.22 Å)", "Cu": "4 O (2 at 1.82 and 2 at 1.83 Å) [CuO₄ square, angles 87 to 95°]", "Pd": "4 O at 1.97 Å [PdO₄ square, angles 79 to 103°]", "O1": "1 Cu at 1.83 Å, 1 Pd at 1.97 Å (Cu–O–Pd 97°) and 3 Cs (1 at 2.98 and 2 at 3.10 Å)", "O2": "1 Cu at 1.82 Å, 1 Pd at 1.97 Å (Cu–O–Pd 97°) and 3 Cs (1 at 2.96 and 2 at 3.22 Å)"}, "shortest_distances_of_other_pairs_Å": {"Cu–Pd": 2.85, "Cs–Cu": 3.48, "Cs–Pd": 3.53}, "lowest_mixture_of_other_formulas": [{"formula": "CsCuO2", "space_group": "Cmcm", "share_of_atoms": 0.5, "formation_energy_eV_per_atom": -1.124, "structure_is_from": "the Materials Project"}, {"formula": "CsPd2O3", "space_group": "R-3m", "share_of_atoms": 0.25, "formation_energy_eV_per_atom": -0.965, "structure_is_by_analogy": true}, {"formula": "Cs3Pd2O4", "space_group": "Cmcm", "share_of_atoms": 0.188, "formation_energy_eV_per_atom": -1.197, "structure_is_by_analogy": true}, {"formula": "CsO2", "space_group": "C2/c", "share_of_atoms": 0.062, "formation_energy_eV_per_atom": -1.056, "structure_is_from": "our own calculations"}], "energy_above_that_mixture_meV_per_atom": 61}, "structure": {"cell": {"a": 5.704, "b": 5.267, "c": 12.265}, "sites": [["Cs", "2a", 0, 0, 0], ["Cs", "2b", 0.5, 0, 0.3729], ["Cu", "2a", 0, 0, 0.685], ["Pd", "2b", 0.5, 0, 0.681], ["O", "4c", 0.2293, 0, 0.5812], ["O", "4c", 0.2364, 0, 0.7851]], "relaxed_in": "r²SCAN+U (U = 3 eV on Cu)", "before_relaxation": {"source": "a calculated one from the Open Quantum Materials Database", "space_group": "Amm2", "cell": {"a": 5.743, "b": 5.13, "c": 12.076}, "sites": [["Cs", "2a", 0, 0, 0], ["Cs", "2b", 0.5, 0, 0.3707], ["Cu", "2a", 0, 0, 0.6844], ["Pd", "2b", 0.5, 0, 0.6797], ["O", "4c", 0.2272, 0, 0.578], ["O", "4c", 0.2345, 0, 0.7863]]}}, "notes_on_the_results": {"notes": ["Through its 4 O, Cu shares edges with 2 Pd. Through its 4 O, Pd shares edges with 2 Cu. That count leaves out Cs.", "The magnetic order is undecided, since the lowest states are too close to rank with confidence.", "Occupations of the d shells' natural orbitals, out of 1 for each spin, with U = 3 eV on Cu: Cu, majority 1.00, 0.99 × 2, 0.97, 0.63 and minority 0.99, 0.98 × 2, 0.97, 0.65.", "The crystal comes out as a metal with its U, which suits insulators: a U favours moments, and an order of charges or orbitals that would open a gap can be missed."]}, "run_times": {"relaxation_and_ground_state": ["The learned potential PET-MAD, first guess at the structure, which DFT may not use (8 atoms): 12 s on 4 vCPUs (AMD EPYC).", "r²SCAN+U single point, 9 runs: from 17 s (8 atoms, 120 k-points, light settings) to 60 s (16 atoms, 72 k-points, spin-polarised, light settings) on 4 vCPUs (Intel Xeon), summing to 4.6 min.", "r²SCAN+U single point, 8 runs (spin-polarised): from 14 s (16 atoms, 72 k-points, light settings) to 2.2 min (32 atoms, 120 k-points) on 16 vCPUs (Intel Xeon), summing to 6.2 min.", "r²SCAN+U relaxation, 2 runs (spin-polarised): 23 s (8 atoms, 216 k-points, 5 steps) and 2.6 min (32 atoms, 64 k-points, 4 steps) on 16 vCPUs (Intel Xeon).", "r²SCAN+U single point with band energies, 2 runs (8 atoms, 480 k-points, spin-polarised): 32 s (bands at 15 k-points) and 42 s (bands at 220 k-points) on 16 vCPUs (Intel Xeon).", "Together these used 3.1 vCPU-hours."]}}